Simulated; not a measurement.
{"formula": "BaAl(BO3)F2", "space_group": "P-62c", "property": "point defect", "of": {"defect": "B vacancy"}, "method": {"name": "HSE06 supercell at one k-point, with the atoms held where r²SCAN left them after a search in PBEsol, and corrected for its size", "program": "VASP 6.6.1, with our DFT code for the band gap and the permittivities, and pydefect 0.10.1 for the correction"}, "notes": ["Charges from +3 to −3 were calculated, in a supercell of 64 atoms whose images lie 9.8 Å apart. There, at one mean-value k-point, away from Γ, VASP relaxed 34 defect structures with PBEsol, and then, with r²SCAN, the best at each charge that the defect held. A relaxation stops, often at its first step in the second functional, once it is predicted to gain under 4 meV more in the first or 8 meV in the second, and that gain is counted. One that runs out of steps may have up to 50 meV left. The size correction (after Kumagai and Oba) uses a static permittivity of 8.7 to 9.3 by axis.", "The remaining notes are on the crystal's structure and ground state.", "The gap in r²SCAN is typically 20 to 30% too narrow, by our tests."], "caution": "Some of these results are doubtful; see the notes after them.", "values": {"stable_charges": null, "transition_levels": null}, "structure": {"cell": {"a": 4.887, "c": 9.372}, "sites": [["Ba", "2a", 0, 0, 0], ["Al", "2c", "1/3", "2/3", 0.25], ["B", "2d", "2/3", "1/3", 0.25], ["O", "6h", 0.3829, 0.0555, 0.25], ["F", "4f", "1/3", "2/3", 0.0538]], "relaxed_in": "r²SCAN", "starting_structure": "a calculated one from the Materials Project"}, "ground_state": {"method": "r²SCAN", "program": "our DFT code", "energy_above_hull_meV_per_atom": 0, "magnetic_order": "none"}, "notes_on_the_results": {"notes": ["VASP then ran HSE06 on seven of the defect's structures and on the perfect cell, with the atoms held. Those are the states that were stable in r²SCAN or might become so, and the hybrid hasn't tested any other charge. The valence-band top is the perfect cell's highest level, moved by r²SCAN's step from its k-point to the true top, and the gap of 8.3 eV is HSE06's by our DFT code.", "Its levels in HSE06 aren't settled, since not every run finished soundly.", "Counting from the valence-band top, the study from r²SCAN's energies, in the same gap, has (+2/+1) at 1.70 eV; (+1/−1) at 2.99 eV; (−1/−2) at 4.12 eV; (−2/−3) at 4.45 eV.", "These further numbers aren't settled. By HSE06's own states, at +2, +1, 0, −1, −2 and −3, (+2/+1) lies 1.72 eV above the valence-band top, (+1/−1) lies 3.08 eV above the valence-band top and (−1/−3) lies 3.93 eV below the conduction-band bottom."], "on_the_method": {"known_error": "This sort of defect wasn't checked systematically, but donors' levels deeper than 0.1 eV were 0.3 eV from measured ones on average, and anion vacancies' 0.5 eV."}}, "run_times": {"this_property": ["Our DFT code, r²SCAN single point (16 atoms, 75 k-points): 14 s on 4 vCPUs (Intel Xeon).", "Our DFT code, HSE06 single point with band energies (16 atoms, 32 k-points, bands at 2 k-points): 30 s on 16 vCPUs (Intel Xeon).", "Our DFT code, r²SCAN single point with band energies (16 atoms, 108 k-points, bands at 4 k-points): 19 s on 4 vCPUs (Intel Xeon).", "Our DFT code, r²SCAN DFPT Γ-point phonons, permittivity and Born charges with their ground state (16 atoms, 75 k-points, further k-points of its own for the field's response): 27 s on 16 vCPUs (AMD EPYC).", "pydefect, finite-size charge corrections, 43 runs: 1 to 4 s each on 4 vCPUs, summing to 92 s.", "Its runs, timed or not, include those on the perfect crystal, and the semilocal search for the defect's structures."]}}